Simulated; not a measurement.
{"formula": "BaAg2Nb2O7", "space_group": "Imm2", "property": "spontaneous polarisation and its reversal", "method": {"name": "r²SCAN, by the Berry phase along a path from a relaxed non-polar structure, at 0 K", "program": "The DFT code, with our own scripts for that structure, the path, the branch and the barrier", "known_error": "In our tests on 22 ferroelectric phases, the polarisation at 0 K was typically 28% from the one measured at finite temperature and usually too high, by half or more in all five with barriers under 5 meV per atom. At worst it was 6.6 times the measured one in SrBi₂Ta₂O₉ and 3.5 times in Sn₂P₂S₆, or 1.9 and 2.3 times other published values, which we took up only after seeing those misses. No measurement tests the barrier or the field."}, "notes": ["The polarisation is the change from the reference, a non-polar structure halfway to the reversed crystal, on the one branch that the Berry phase follows over 6 points of a path from there to the crystal, which are interpolated and not relaxed. It is the charge that this route carries, and one that moves other atoms, or turns whole molecules, can give another size or the opposite sign.", "The reference was relaxed with its symmetry held, and is given with its own axes, origin and order of sites.", "The ideal field comes from the path's steepest slope of the energy against the polarisation, with the whole crystal turning over at once. Real crystals switch at far lower fields, by moving the walls between domains, if they don't break down first.", "References were sought only in the crystal's primitive cell. An antipolar order that needs a larger cell wasn't tried, and could lie far lower, even below the crystal.", "The remaining notes are on the crystal's structure and ground state.", "r²SCAN puts Cu's and Ag's filled d levels too high, so such a compound's gap is typically 0.8 to 1.5 eV too narrow, and can close."], "caution": "Some of these results are doubtful; see the notes after them.", "structure": {"cell": {"a": 3.979, "b": 21.603, "c": 4.034}, "sites": [["Ag", "4d", 0, 0.2298, 0], ["Ba", "2a", 0, 0, 0.3358], ["Nb", "4d", 0, 0.401, 0.3511], ["O", "2b", 0, 0.5, 0.321], ["O", "4d", 0, 0.0915, 0.8177], ["O", "4d", 0, 0.3138, 0.3217], ["O", "4d", 0, 0.4089, 0.8171]], "relaxed_in": "r²SCAN", "starting_structure": "a calculated one from the Alexandria database"}, "values": {"spontaneous_polarisation_μC_per_cm2": 35.0, "switching_barrier_upper_bound_meV_per_atom": 10.5, "polar_well_depth_upper_bound_meV_per_atom": 7.5, "ideal_switching_field_upper_bound_MV_per_cm": 11.9, "its_components_along_the_axes_μC_per_cm2": {"c": 35.0}, "quanta_between_branches_μC_per_cm2": {"c": 37.3}, "shifts_along_the_polarisation_Å": {"Ag": 0.73, "Ba": 0.07, "Nb": 0.13, "O1": 0.01, "O2": -0.01, "O3": 0.01, "O4": -0.01}, "reference_band_gap_eV": 1.58, "reference_energy_above_the_crystal_meV_per_atom": 7.5, "reference_structure": {"space_group": "I4/mmm", "cell": {"a": 4.006, "c": 21.222}, "sites": [["Ag", "4d", 0, 0.5, 0.25], ["Ba", "2a", 0, 0, 0], ["Nb", "4e", 0, 0, 0.3994], ["O", "2b", 0, 0, 0.5], ["O", "4e", 0, 0, 0.3104], ["O", "8g", 0, 0.5, 0.0931]]}}, "ground_state": {"method": "r²SCAN", "program": "dft", "energy_above_hull_meV_per_atom": 65, "magnetic_order": "none"}, "notes_on_the_results": {"notes": ["The shifts of the crystal's sites run from the reference to the crystal, and are measured from the mean of the O atoms. The largest shift in any direction is 0.85 Å, of Ag.", "The path has a hump, 54% of the way from the crystal to the reference. It may be far smaller or absent on a better path, and another route could be easier. Without the hump, the barrier would be the reference's own height.", "The path has a gap at every point that was calculated."]}, "run_times": {"this_property": ["r²SCAN relaxation, 2 runs (12 atoms, 64 k-points): 22 s (6 steps) and 28 s (7 steps) on 4 vCPUs (Intel Xeon).", "r²SCAN relaxation (12 atoms, 243 k-points, 2 steps): 10 s on 16 vCPUs (Intel Xeon).", "r²SCAN single point with band energies, 3 runs (12 atoms, 64 k-points): from 11 s (bands at 15 k-points) to 17 s (bands at 23 k-points) on 4 vCPUs (Intel Xeon), summing to 43 s.", "r²SCAN single point with Berry-phase polarisation, 6 runs (12 atoms, 7×7×7 k-mesh): 21 to 38 s each on 4 vCPUs (Intel Xeon), summing to 3.1 min.", "Together these used 21 vCPU-minutes."]}}